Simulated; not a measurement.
{"formula": "HfZrRhCu", "space_group": "Amm2", "property": "plasma frequency and Fermi velocity", "method": {"name": "r²SCAN", "program": "The DFT code and BoltzTraP2 26.3.1", "known_error": "In our tests on 28 metals, its plasma frequencies missed the measured ones by 13% in the median and were mostly too high, most of all in the magnets Fe and FeSn, at 1.7 and 2.6 times the measured."}, "notes": ["BoltzTraP2 interpolated the bands from 1224 irreducible k-points. The sums over the Fermi surface are at 300 K, without spin–orbit coupling. The plasma frequency is Drude's, unscreened. All electrons are taken to have one mean free path λ, which isn't calculated. Correlations that make electrons heavier are left out."], "values": {"plasma_frequency_eV": 3.1, "rms_fermi_velocity_1e5_m_per_s": 2.76, "resistivity_times_mean_free_path_1e-16_ohm_m2": 15.8, "lowest_plasma_frequency_eV": 2.97, "highest_plasma_frequency_eV": 3.27, "resistivity_times_mean_free_path_along_best_axis_1e-16_ohm_m2": 14.6, "resistivity_times_mean_free_path_along_worst_axis_1e-16_ohm_m2": 17.6}, "structure": {"cell": {"a": 4.255, "b": 3.262, "c": 10.146}, "sites": [["Hf", "2a", 0, 0, 0], ["Zr", "2b", 0.5, 0, 0.2865], ["Rh", "2b", 0.5, 0, 0.5547], ["Cu", "2a", 0, 0, 0.7255]], "relaxed_in": "r²SCAN", "starting_structure": "a calculated one from the Alexandria database"}, "ground_state": {"method": "r²SCAN", "program": "dft", "energy_above_hull_meV_per_atom": 34, "magnetic_order": "none"}, "notes_on_the_results": {"notes": ["The plasma frequency is 3.27 eV along b, 3.06 along c and 2.97 along a, with a root mean square of 3.10. On their own k-mesh, these sums have 0.85 states per eV and atom at the Fermi level.", "The resistivity times λ is 14.6 × 10⁻¹⁶ Ω m² along b, 15.4 along c and 17.6 along a, with a harmonic mean of 15.8."]}, "run_times": {"this_property": ["r²SCAN single point with band energies, 4 runs (4 atoms, 576 k-points): from 18 s (bands at 192 k-points) to 32 s (bands at 320 k-points) on 4 vCPUs (AMD EPYC), summing to 1.8 min.", "r²SCAN single point with band energies (4 atoms, 576 k-points, bands at 1,224 k-points): 14 s on 16 vCPUs (AMD EPYC).", "BoltzTraP2, band interpolation and Boltzmann transport, 3 runs (4 atoms, 4 bands): from 4 s (192 irreducible k-points) to 8 s (1,224 irreducible k-points) on 4 vCPUs (Intel Xeon), summing to 20 s.", "Together these used 12 vCPU-minutes."]}}